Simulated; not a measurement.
{"formula": "AgIrF5", "space_group": "C2/c", "property": "electric field gradients and quadrupole couplings", "method": {"name": "r²SCAN", "program": "dft", "known_error": "These runs use the DFT code's usual PAW data, as the ground state did."}, "notes": ["The gradients are for atoms at rest. Vzz is the tensor's principal value of largest size. A coupling is the size of eQVzz/h, for the isotope's tabulated quadrupole moment Q (Stone, IAEA, INDC(NDS)-0833, 2021). A site's number counts its element's sites in the structure's order.", "Spin–orbit coupling is left out, which can move the gradients at and beside Ir. In our tests it moved some heavy elements' by next to nothing, and Bi's in Bi₂Se₃ by over half.", "The gradients are those of the magnetic state, whose order, uneven filling of the orbitals or slight distortion can give a site a gradient or an asymmetry that the structure's symmetry forbids. Where it makes a site's atoms differ, the largest is given. An NQR line leaves out the hyperfine field of that order, which would split it.", "The gradient at Ir depends on how its open d shell is filled, which spin–orbit coupling, left out here, can change. In our tests on four salts of Fe with nearly degenerate d orbitals, the splittings were mostly 1.6 to 3 times too large.", "The remaining notes are on the crystal's structure and ground state.", "The magnetic orders were compared without spin–orbit coupling, which is strong on Ir, and can change which is lowest.", "r²SCAN can choose the wrong magnetic order, or give one to a crystal that really has none."], "caution": "The crystal's structure or ground state is in some doubt; see the notes after the results.", "structure": {"cell": {"a": 8.823, "b": 9.893, "c": 6.282, "beta": 126.71}, "sites": [["Ag", "4e", 0, 0.1277, 0.25], ["Ir", "4c", 0.25, 0.25, 0], ["F", "4e", 0, 0.6595, 0.25], ["F", "8f", 0.1422, 0.084, 0.0154], ["F", "8f", 0.25, 0.3068, 0.2933]], "relaxed_in": "r²SCAN", "starting_structure": "a guess, made by putting other elements into another crystal's structure, and relaxing or resizing it with learned potentials"}, "values": {"sites": {"Ag": {"Vzz_1e21_V_per_m2": -3.05, "asymmetry": 0.46}, "Ir": {"Vzz_1e21_V_per_m2": -20.1, "asymmetry": 0.35, "Vzz_axis": "at 72° to its shortest bond (to F)", "isotope": "191Ir", "quadrupole_coupling_size_MHz": 397, "highest_NQR_line_MHz": 202}, "F1": {"Vzz_1e21_V_per_m2": 18.5, "asymmetry": 0.76}, "F2": {"Vzz_1e21_V_per_m2": 16.4, "asymmetry": 0.66}, "F3": {"Vzz_1e21_V_per_m2": 16.4, "asymmetry": 0.39}}}, "ground_state": {"method": "r²SCAN", "program": "dft", "energy_above_hull_meV_per_atom": 0, "magnetic_order": "antiferromagnetic", "kind_of_order_is_decided_in_this_method": false}, "notes_on_the_results": {"notes": ["By Löwdin's projections in the DFT code, Ir's d orbitals hold 6.76 electrons, and dxy + dx²−y² − (dxz + dyz)/2 − dz² is −0.52, with z along the axis of Vzz. These counts move charge from anions to cations, so they compare only between sites with like neighbours, and to about 0.03 electron. A positive imbalance makes Vzz more positive, but uneven p orbitals, which aren't counted, often outweigh it.", "The gradient at Ir is less sure than the known error says.", "The remaining notes are on the crystal's structure and ground state.", "The magnetic order is undecided, since the lowest states are too close to rank with confidence.", "Without a U, the gap in r²SCAN of a compound with moments on an open d shell can be several times too narrow.", "We don't give the band gap with spin–orbit coupling, which is in doubt."]}, "run_times": {"this_property": ["r²SCAN single point with electric field gradients (28 atoms, 84 k-points, spin-polarised): 28 s on 16 vCPUs (Intel Xeon).", "r²SCAN single point (28 atoms, 84 k-points, spin-polarised): 96 s on 16 vCPUs (AMD EPYC).", "Together these used 33 vCPU-minutes."]}}